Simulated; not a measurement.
{"formula": "La4SnBi2", "space_group": "I-42d", "property": "electric field gradients and quadrupole couplings", "method": {"name": "r²SCAN+rVV10", "program": "dft", "known_error": "In our tests on 74 crystals, none a known magnet or with a U, 83 quadrupole couplings lay typically 10% from the measured ones, but small ones can be far off, and in four salts with nearly degenerate d orbitals Fe's Mössbauer splittings were mostly 1.6 to 3 times too large."}, "notes": ["The gradients are for atoms at rest. Vzz is the tensor's principal value of largest size. A coupling is the size of eQVzz/h, for the isotope's tabulated quadrupole moment Q (Stone, IAEA, INDC(NDS)-0833, 2021, and for Bi arXiv:2503.19488). The gradients are calculated with harder PAW data than usual, which can change the gradients at elements other than Bi by about a tenth.", "Spin–orbit coupling is left out, which can move the gradients at and beside Sn and Bi. In our tests it moved some heavy elements' by next to nothing, and Bi's in Bi₂Se₃ by over half.", "The gradients are those of the magnetic state, whose order, uneven filling of the orbitals or slight distortion can give a site a gradient or an asymmetry that the structure's symmetry forbids. Where it makes a site's atoms differ, the largest is given. An NQR line leaves out the hyperfine field of that order, which would split it."], "caution": "Some of these results are doubtful; see the notes after them.", "values": {"sites": {"La": {"Vzz_1e21_V_per_m2": -4.63, "asymmetry": 0.32, "isotope": "139La", "quadrupole_coupling_size_MHz": 23.1, "highest_NQR_line_MHz": 4.89}, "Sn": {"Vzz_1e21_V_per_m2": 5.05, "asymmetry": 0.0}, "Bi": {"Vzz_1e21_V_per_m2": 16.6, "asymmetry": 0.5, "Vzz_axis": "at right angles to c", "isotope": "209Bi", "quadrupole_coupling_size_MHz": 170, "highest_NQR_line_MHz": 27.7}}}, "structure": {"cell": {"a": 9.815, "c": 9.87}, "sites": [["La", "16e", 0.069, 0.1826, 0.3006], ["Sn", "4a", 0, 0, 0], ["Bi", "8d", 0.3783, 0.25, 0.125]], "relaxed_in": "r²SCAN+rVV10", "starting_structure": "a calculated one from the Materials Project"}, "ground_state": {"method": "r²SCAN+rVV10", "program": "dft", "energy_above_hull_meV_per_atom": 7, "magnetic_order": "ferromagnetic"}, "notes_on_the_results": {"notes": ["By Löwdin's projections, Bi's p orbital along the axis of Vzz holds 1.25 electrons, and the two across it 1.26 each on average. These counts move charge from anions to cations, so they compare only between sites with like neighbours, and to about 0.03 electron. In our tests an imbalance of under 0.2 electron followed the gradient poorly.", "At La and Sn, a coarser mesh of k-points may change the gradient by up to a quarter, or by 0.04 × 10²¹ V/m² where it is small.", "The remaining notes are on the crystal's structure and ground state.", "DFT often gives a metal weak moments that the real one lacks, so this one's may not be real."]}, "run_times": {"this_property": ["r²SCAN+rVV10 single point with electric field gradients, 2 runs (14 atoms, spin-polarised, 800 eV cutoff): 2.5 min (192 k-points) and 4.3 min (8×8×8 k-mesh) on 16 vCPUs (AMD EPYC).", "r²SCAN+rVV10 single point (14 atoms, 192 k-points, spin-polarised): 1.7 min on 16 vCPUs (AMD EPYC).", "Together these used 2.3 vCPU-hours."]}}